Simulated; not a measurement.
{"formula": "Ba3V2O8", "space_group": "R-3m", "property": "point defect", "of": {"defect": "interstitial O"}, "method": {"name": "HSE06 supercell at one k-point, with the atoms held where r²SCAN left them after a search in PBEsol, and corrected for its size", "program": "VASP 6.6.1, with our DFT code for the band gap and the permittivities, and pydefect 0.10.1 for the correction", "known_error": "This sort of defect wasn't checked systematically, but donors' levels deeper than 0.1 eV were 0.3 eV from measured ones on average, and anion vacancies' 0.5 eV."}, "notes": ["Charges from +2 to −2 were calculated, in a supercell of 52 atoms whose images lie 9.8 Å apart. There, at one mean-value k-point, away from Γ, VASP relaxed 16 defect structures with PBEsol, and then, with r²SCAN, the best at each charge that the defect held. A relaxation stops, often at its first step in the second functional, once it is predicted to gain under 4 meV more in the first or 8 meV in the second, and that gain is counted. One that runs out of steps may have up to 50 meV left. The size correction (after Kumagai and Oba) uses a static permittivity of 10 to 24 by axis.", "Each charge's spin was chosen in PBEsol, at a k-point that splits degenerate levels, so a higher one may be the true one. Only its likeliest places were calculated, so a lower one may have been missed. Only the nearest neighbours are listed, so longer bonds may be left out.", "The remaining notes are on the crystal's structure and ground state.", "In our tests on thirteen oxides of pentavalent V, the gap in r²SCAN was from 13% narrower than the measured one to 30% wider, and more often wider."], "caution": "Some of these results are doubtful; see the notes after them.", "values": {"host_band_gap_eV": 5.38, "stable_charges": null, "transition_levels": [{"charges": "+2/+1", "above_valence_band_eV": 0.77, "below_conduction_band_eV": 4.61}, {"charges": "+1/0", "above_valence_band_eV": 1.06, "below_conduction_band_eV": 4.32}, {"charges": "0/-2", "above_valence_band_eV": 3.39, "below_conduction_band_eV": 1.99}]}, "structure": {"cell": {"a": 5.79, "c": 21.344}, "sites": [["Ba", "3a", 0, 0, 0], ["Ba", "6c", 0, 0, 0.2051], ["V", "6c", 0, 0, 0.4072], ["O", "6c", 0, 0, 0.3276], ["O", "18h", 0.161, 0.839, 0.5657]], "relaxed_in": "r²SCAN", "starting_structure": "a measured one from the Crystallography Open Database"}, "ground_state": {"method": "r²SCAN", "program": "our DFT code", "energy_above_hull_meV_per_atom": 0, "magnetic_order": "none"}, "notes_on_the_results": {"notes": ["VASP then ran HSE06 on five of the defect's structures and on the perfect cell, with the atoms held. Those are the states that were stable in r²SCAN or might become so, and the hybrid hasn't tested any other charge. The valence-band top is the perfect cell's highest level, moved by r²SCAN's step from its k-point to the true top, and the gap of 5.4 eV is HSE06's by our DFT code.", "The study in r²SCAN has these doubts. A separate search, for the crystal's doping limits, found this defect lower, with a formation energy at the valence-band top of 13.53 eV at a charge of −3. So which charges are stable isn't settled, nor is any level or energy that this undercuts. The hybrid ran only on its structures, so a level beside a charge of −3 isn't settled here either.", "As the Fermi level rises through the gap, the defect's charge seems to go from +2 to +1, then 0, then −2. (+2/+1) lies 0.77 eV above the valence-band top and 4.61 eV below the conduction-band bottom. (+1/0) lies 1.06 eV above the valence-band top and 4.32 eV below the conduction-band bottom. (0/−2) lies 3.39 eV above the valence-band top and 1.99 eV below the conduction-band bottom. It takes more than one electron at once, but there the charge −1 lies 0.06 eV higher, so near that a negative U isn't shown.", "Counting from the valence-band top, the study from r²SCAN's energies, in the same gap, has (+2/+1) at 0.45 eV; (+1/0) at 1.10 eV; (0/−1) at 3.19 eV; (−1/−2) at 3.30 eV.", "At a charge of −2, it has 2 V at 1.89 to 2.68 Å and 1 Ba at 2.71 Å, and 2 O atoms have moved 0.8 to 1.0 Å away from it. At a charge of 0, it has 1 O at 1.52 Å, and one O atom has moved 0.9 Å away from it. At a charge of +1, with one unpaired electron and 81% of the atoms' spin on two O, it has 1 O at 1.39 Å, and one O atom has moved 0.7 Å away from it. At a charge of +2, it has 2 O at 1.47 Å.", "At a charge of +1, HSE06 leaves a force of 2.0 eV/Å, net of any in the perfect cell, on an atom, so that state might gain up to some tenths of an eV by relaxing.", "In the study in r²SCAN, the last hole at a charge of +2 is bound hardly more deeply, if at all, than one that traps itself in the perfect crystal, which gains 0.68 eV with its self-interaction avoided. So it may belong or pass to the host, and that charge may not be stable. In such a compound of V, HSE06's gap may be too wide as well as too narrow, and the levels' depths err with it."]}, "run_times": {"this_property": ["Our DFT code, r²SCAN single point (13 atoms, 4×4×4 k-mesh): 16 s on 4 vCPUs (Intel Xeon Platinum 8488C).", "Our DFT code, HSE06 single point with band energies (13 atoms, 25 k-points, bands at 3 k-points): 24 s on 16 vCPUs (AMD EPYC).", "Our DFT code, r²SCAN single point with band energies (13 atoms, 108 k-points, bands at 4 k-points): 6 s on 4 vCPUs (AMD EPYC).", "Our DFT code, r²SCAN DFPT Γ-point phonons, permittivity and Born charges with their ground state (13 atoms, 4×4×4 k-mesh, 4×4×4 k-mesh for the density and further k-points of its own for the field's response): 41 s on 4 vCPUs (AMD EPYC 9R45).", "pydefect, finite-size charge corrections, 19 runs: 2 to 3 s each on 4 vCPUs (Intel Xeon), summing to 41 s.", "Its runs, timed or not, include those on the perfect crystal, and the semilocal search for the defect's structures."]}}